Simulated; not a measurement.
{"material": "amorphous Ta₀.₇La₀.₃O₂.₂ on 4H-SiC", "family": "amorphous insulators on GaN and silicon carbide", "design": {"channel": "4H-SiC", "host": "Ta", "guest": "La", "share": 0.3, "nitrogen": 0}, "what": "one periodic stack of amorphous Ta₀.₇La₀.₃O₂.₂ and 4H-SiC(0001), with two interfaces", "formula": "La9Ta21C120H24O78Si120", "method": "Quenched from the melt with the learned potential PET-MAD, and partly relaxed in r²SCAN with the channel's inner planes held. The barriers use this stack's line-up, HSE06 edges for the channel, and dielectric-dependent PBE0 edges for the vibrating glass. The channel is two mirrored halves, whose backs are capped with hydrogen and face each other across a gap.", "check_against_measurements": {"summary": "Barriers for holes were compared with 18 photoemission values from three groups, mostly of simple oxides on GaN. A change of insulator within one group's values was 0.63 eV off, against 1.03 eV for predicting no change, but among the metal oxides alone it was hardly better than predicting no change. Barriers for electrons failed the same check (1.6 eV off, no better than no change), and oxynitrides, the interface's own dipole and the other properties are unchecked.", "properties": {"barrier for holes": {"bar": "missed, with an error in a change of 0.63 eV, where 0.5 was allowed and predicting no change gives 1.03", "least_change_taken_as_resolved": "0.65 eV"}}, "failed": {"barrier for electrons": "an error in a change of 1.63 eV, against a bar of 0.50 and 1.60 for predicting no change"}}, "caveats": ["The hybrid's gaps of these glasses can miss those of real films by about 2 eV either way. Silica's is 9.9 eV against a measured 8.9 (Afanas'ev and Stesmans, 2000), and MgO's barriers on GaN are 2.3 eV for holes and 0.1 for electrons, against a measured 1.2 and 2.8 (Supardan and colleagues, 2019)."], "caution": "Some of these results are doubtful; see the notes after them.", "quench_ps": 13.8, "barriers_ev": {"electrons": 1.062, "holes": 1.52}, "r2scan_gap_at_one_k_point_ev": 1.856, "largest_force_left_ev_angstrom": 0.045, "structure_from_learned_potential": {"lattice_angstrom": [[9.228, 5.328, 0.0], [-9.228, 5.328, 0.0], [0.0, 0.0, 47.089]], "sites_fractional": [["Si", 0.9991, 0.5032, 0.5829], ["Si", 0.1658, 0.8352, 0.5815], ["Si", 0.9985, 0.9988, 0.5804], ["Si", 0.1677, 0.3375, 0.5831], ["Si", 0.3371, 0.6695, 0.5825], ["Si", 0.3299, 0.1637, 0.5829], ["Si", 0.4954, 0.497, 0.5836], ["Si", 0.6659, 0.8329, 0.58], ["Si", 0.5002, 0.9963, 0.5825], ["Si", 0.6656, 0.3314, 0.5823], ["Si", 0.8309, 0.6665, 0.5803], ["Si", 0.8339, 0.1643, 0.5809], ["C", 0.168, 0.668, 0.5697], ["C", 0.3343, 0.0002, 0.5691], ["C", 0.1659, 0.1686, 0.5692], ["C", 0.3328, 0.5013, 0.569], ["C", 0.4994, 0.8327, 0.5676], ["C", 0.497, 0.3313, 0.5696], ["C", 0.6628, 0.6633, 0.5688], ["C", 0.8335, 0.9987, 0.5673], ["C", 0.6662, 0.1643, 0.5691], ["C", 0.8326, 0.4997, 0.5685], ["C", 0.9991, 0.833, 0.5677], ["C", 0.0, 0.3358, 0.5697], ["Si", 0.167, 0.6668, 0.5289], ["Si", 0.3339, 0.0003, 0.5287], ["Si", 0.167, 0.1676, 0.5288], ["Si", 0.3334, 0.5002, 0.5288], ["Si", 0.4994, 0.8331, 0.5281], ["Si", 0.4991, 0.3329, 0.5291], ["Si", 0.6653, 0.6654, 0.5285], ["Si", 0.8333, 0.9998, 0.5278], ["Si", 0.6662, 0.166, 0.5287], ["Si", 0.8333, 0.4997, 0.5285], ["Si", 0.9999, 0.8333, 0.528], ["Si", 0.0003, 0.3343, 0.5289], ["C", 0.1667, 0.5, 0.5152], ["C", 0.3333, 0.8333, 0.5152], ["C", 0.1667, 1.0, 0.5152], ["C", 0.3333, 0.3333, 0.5152], ["C", 0.5, 0.6667, 0.5152], ["C", 0.5, 0.1667, 0.5152], ["C", 0.6667, 0.5, 0.5152], ["C", 0.8333, 0.8333, 0.5152], ["C", 0.6667, 1.0, 0.5152], ["C", 0.8333, 0.3333, 0.5152], ["C", 0.0, 0.6667, 0.5152], ["C", 0.0, 0.1667, 0.5152], ["Si", 0.1667, 0.5, 0.475], ["Si", 0.3333, 0.8333, 0.475], ["Si", 0.1667, 1.0, 0.475], ["Si", 0.3333, 0.3333, 0.475], ["Si", 0.5, 0.6667, 0.475], ["Si", 0.5, 0.1667, 0.475], ["Si", 0.6667, 0.5, 0.475], ["Si", 0.8333, 0.8333, 0.475], ["Si", 0.6667, 1.0, 0.475], ["Si", 0.8333, 0.3333, 0.475], ["Si", 0.0, 0.6667, 0.475], ["Si", 0.0, 0.1667, 0.475], ["C", 0.1667, 0.6667, 0.4616], ["C", 0.3333, 0.0, 0.4616], ["C", 0.1667, 0.1667, 0.4616], ["C", 0.3333, 0.5, 0.4616], ["C", 0.5, 0.8333, 0.4616], ["C", 0.5, 0.3333, 0.4616], ["C", 0.6667, 0.6667, 0.4616], ["C", 0.8333, 0.0, 0.4616], ["C", 0.6667, 0.1667, 0.4616], ["C", 0.8333, 0.5, 0.4616], ["C", 0.0, 0.8333, 0.4616], ["C", 0.0, 0.3333, 0.4616], ["Si", 0.1667, 0.6667, 0.4215], ["Si", 0.3333, 0.0, 0.4215], ["Si", 0.1667, 0.1667, 0.4215], ["Si", 0.3333, 0.5, 0.4215], ["Si", 0.5, 0.8333, 0.4215], ["Si", 0.5, 0.3333, 0.4215], ["Si", 0.6667, 0.6667, 0.4215], ["Si", 0.8333, 0.0, 0.4215], ["Si", 0.6667, 0.1667, 0.4215], ["Si", 0.8333, 0.5, 0.4215], ["Si", 0.0, 0.8333, 0.4215], ["Si", 0.0, 0.3333, 0.4215], ["C", 1.0, 0.5, 0.4083], ["C", 0.1667, 0.8333, 0.4083], ["C", 0.0, 0.0, 0.4083], ["C", 0.1667, 0.3333, 0.4083], ["C", 0.3333, 0.6667, 0.4083], ["C", 0.3333, 0.1667, 0.4083], ["C", 0.5, 0.5, 0.4083], ["C", 0.6667, 0.8333, 0.4083], ["C", 0.5, 1.0, 0.4083], ["C", 0.6667, 0.3333, 0.4083], ["C", 0.8333, 0.6667, 0.4083], ["C", 0.8333, 0.1667, 0.4083], ["Si", 1.0, 0.5, 0.3681], ["Si", 0.1667, 0.8333, 0.3681], ["Si", 0.0, 0.0, 0.3681], ["Si", 0.1667, 0.3333, 0.3681], ["Si", 0.3333, 0.6667, 0.3681], ["Si", 0.3333, 0.1667, 0.3681], ["Si", 0.5, 0.5, 0.3681], ["Si", 0.6667, 0.8333, 0.3681], ["Si", 0.5, 1.0, 0.3681], ["Si", 0.6667, 0.3333, 0.3681], ["Si", 0.8333, 0.6667, 0.3681], ["Si", 0.8333, 0.1667, 0.3681], ["C", 0.1667, 0.6667, 0.3547], ["C", 0.3333, 0.0, 0.3547], ["C", 0.1667, 0.1667, 0.3547], ["C", 0.3333, 0.5, 0.3547], ["C", 0.5, 0.8333, 0.3547], ["C", 0.5, 0.3333, 0.3547], ["C", 0.6667, 0.6667, 0.3547], ["C", 0.8333, 0.0, 0.3547], ["C", 0.6667, 0.1667, 0.3547], ["C", 0.8333, 0.5, 0.3547], ["C", 0.0, 0.8333, 0.3547], ["C", 0.0, 0.3333, 0.3547], ["H", 0.1667, 0.6667, 0.332], ["H", 0.3333, 0.0, 0.332], ["H", 0.1667, 0.1667, 0.332], ["H", 0.3333, 0.5, 0.332], ["H", 0.5, 0.8333, 0.332], ["H", 0.5, 0.3333, 0.332], ["H", 0.6667, 0.6667, 0.332], ["H", 0.8333, 0.0, 0.332], ["H", 0.6667, 0.1667, 0.332], ["H", 0.8333, 0.5, 0.332], ["H", 0.0, 0.8333, 0.332], ["H", 0.0, 0.3333, 0.332], ["Si", 0.0008, 0.5049, 0.9997], ["Si", 0.1615, 0.841, 0.001], ["Si", 0.9942, 0.0, 0.9986], ["Si", 0.1643, 0.338, 0.9983], ["Si", 0.3305, 0.671, 0.9992], ["Si", 0.3367, 0.1726, 0.0], ["Si", 0.4956, 0.4993, 0.0015], ["Si", 0.6613, 0.8322, 0.9976], ["Si", 0.4926, 0.9977, 0.9992], ["Si", 0.6645, 0.3339, 0.0006], ["Si", 0.8305, 0.6688, 0.0015], ["Si", 0.8363, 0.1744, 0.999], ["C", 0.1648, 0.6723, 0.0131], ["C", 0.3315, 0.0041, 0.0138], ["C", 0.1649, 0.169, 0.0117], ["C", 0.3295, 0.5026, 0.0132], ["C", 0.498, 0.8343, 0.013], ["C", 0.5004, 0.3358, 0.0147], ["C", 0.663, 0.6682, 0.0134], ["C", 0.8291, 0.002, 0.0119], ["C", 0.6646, 0.1664, 0.0126], ["C", 0.8325, 0.5015, 0.0131], ["C", 0.9945, 0.8363, 0.0144], ["C", 0.0006, 0.3381, 0.0135], ["Si", 0.1666, 0.6676, 0.0532], ["Si", 0.3333, 0.0008, 0.0535], ["Si", 0.1661, 0.1671, 0.0526], ["Si", 0.3322, 0.5004, 0.0532], ["Si", 0.5, 0.8335, 0.053], ["Si", 0.5, 0.3334, 0.054], ["Si", 0.6666, 0.6674, 0.0535], ["Si", 0.8322, 0.0002, 0.0526], ["Si", 0.6663, 0.1661, 0.053], ["Si", 0.8334, 0.5004, 0.0535], ["Si", 0.9987, 0.8338, 0.0539], ["Si", 0.0004, 0.3341, 0.0533], ["C", 0.1667, 0.5, 0.0667], ["C", 0.3333, 0.8333, 0.0667], ["C", 0.1667, 1.0, 0.0667], ["C", 0.3333, 0.3333, 0.0667], ["C", 0.5, 0.6667, 0.0667], ["C", 0.5, 0.1667, 0.0667], ["C", 0.6667, 0.5, 0.0667], ["C", 0.8333, 0.8333, 0.0667], ["C", 0.6667, 1.0, 0.0667], ["C", 0.8333, 0.3333, 0.0667], ["C", 0.0, 0.6667, 0.0667], ["C", 0.0, 0.1667, 0.0667], ["Si", 0.1667, 0.5, 0.1069], ["Si", 0.3333, 0.8333, 0.1069], ["Si", 0.1667, 1.0, 0.1069], ["Si", 0.3333, 0.3333, 0.1069], ["Si", 0.5, 0.6667, 0.1069], ["Si", 0.5, 0.1667, 0.1069], ["Si", 0.6667, 0.5, 0.1069], ["Si", 0.8333, 0.8333, 0.1069], ["Si", 0.6667, 1.0, 0.1069], ["Si", 0.8333, 0.3333, 0.1069], ["Si", 0.0, 0.6667, 0.1069], ["Si", 0.0, 0.1667, 0.1069], ["C", 0.1667, 0.6667, 0.1203], ["C", 0.3333, 0.0, 0.1203], ["C", 0.1667, 0.1667, 0.1203], ["C", 0.3333, 0.5, 0.1203], ["C", 0.5, 0.8333, 0.1203], ["C", 0.5, 0.3333, 0.1203], ["C", 0.6667, 0.6667, 0.1203], ["C", 0.8333, 0.0, 0.1203], ["C", 0.6667, 0.1667, 0.1203], ["C", 0.8333, 0.5, 0.1203], ["C", 0.0, 0.8333, 0.1203], ["C", 0.0, 0.3333, 0.1203], ["Si", 0.1667, 0.6667, 0.1604], ["Si", 0.3333, 0.0, 0.1604], ["Si", 0.1667, 0.1667, 0.1604], ["Si", 0.3333, 0.5, 0.1604], ["Si", 0.5, 0.8333, 0.1604], ["Si", 0.5, 0.3333, 0.1604], ["Si", 0.6667, 0.6667, 0.1604], ["Si", 0.8333, 0.0, 0.1604], ["Si", 0.6667, 0.1667, 0.1604], ["Si", 0.8333, 0.5, 0.1604], ["Si", 0.0, 0.8333, 0.1604], ["Si", 0.0, 0.3333, 0.1604], ["C", 1.0, 0.5, 0.1737], ["C", 0.1667, 0.8333, 0.1737], ["C", 0.0, 0.0, 0.1737], ["C", 0.1667, 0.3333, 0.1737], ["C", 0.3333, 0.6667, 0.1737], ["C", 0.3333, 0.1667, 0.1737], ["C", 0.5, 0.5, 0.1737], ["C", 0.6667, 0.8333, 0.1737], ["C", 0.5, 1.0, 0.1737], ["C", 0.6667, 0.3333, 0.1737], ["C", 0.8333, 0.6667, 0.1737], ["C", 0.8333, 0.1667, 0.1737], ["Si", 1.0, 0.5, 0.2139], ["Si", 0.1667, 0.8333, 0.2139], ["Si", 0.0, 0.0, 0.2139], ["Si", 0.1667, 0.3333, 0.2139], ["Si", 0.3333, 0.6667, 0.2139], ["Si", 0.3333, 0.1667, 0.2139], ["Si", 0.5, 0.5, 0.2139], ["Si", 0.6667, 0.8333, 0.2139], ["Si", 0.5, 1.0, 0.2139], ["Si", 0.6667, 0.3333, 0.2139], ["Si", 0.8333, 0.6667, 0.2139], ["Si", 0.8333, 0.1667, 0.2139], ["C", 0.1667, 0.6667, 0.2273], ["C", 0.3333, 0.0, 0.2273], ["C", 0.1667, 0.1667, 0.2273], ["C", 0.3333, 0.5, 0.2273], ["C", 0.5, 0.8333, 0.2273], ["C", 0.5, 0.3333, 0.2273], ["C", 0.6667, 0.6667, 0.2273], ["C", 0.8333, 0.0, 0.2273], ["C", 0.6667, 0.1667, 0.2273], ["C", 0.8333, 0.5, 0.2273], ["C", 0.0, 0.8333, 0.2273], ["C", 0.0, 0.3333, 0.2273], ["H", 0.1667, 0.6667, 0.25], ["H", 0.3333, 0.0, 0.25], ["H", 0.1667, 0.1667, 0.25], ["H", 0.3333, 0.5, 0.25], ["H", 0.5, 0.8333, 0.25], ["H", 0.5, 0.3333, 0.25], ["H", 0.6667, 0.6667, 0.25], ["H", 0.8333, 0.0, 0.25], ["H", 0.6667, 0.1667, 0.25], ["H", 0.8333, 0.5, 0.25], ["H", 0.0, 0.8333, 0.25], ["H", 0.0, 0.3333, 0.25], ["Ta", 0.8138, 0.7317, 0.7569], ["O", 0.6655, 0.8387, 0.6145], ["O", 0.3536, 0.9381, 0.844], ["O", 0.1527, 0.8418, 0.6161], ["O", 0.8399, 0.9631, 0.8494], ["Ta", 0.9384, 0.6303, 0.642], ["O", 0.2601, 0.0007, 0.9034], ["O", 0.1485, 0.8602, 0.9674], ["O", 0.3747, 0.3628, 0.9169], ["Ta", 0.3188, 0.4837, 0.6472], ["O", 0.5158, 0.2139, 0.9142], ["O", 0.1201, 0.2852, 0.723], ["O", 0.8216, 0.7946, 0.7944], ["O", 0.7095, 0.2853, 0.7634], ["Ta", 0.4184, 0.0078, 0.7041], ["O", 0.744, 0.6965, 0.8803], ["O", 0.3542, 0.3633, 0.6675], ["O", 0.1671, 0.5355, 0.9153], ["O", 0.7294, 0.4497, 0.8753], ["O", 0.5065, 0.9332, 0.675], ["O", 0.7462, 0.3029, 0.8285], ["O", 0.0711, 0.0704, 0.6641], ["O", 0.666, 0.3287, 0.6162], ["Ta", 0.5313, 0.8414, 0.6422], ["O", 0.202, 0.5508, 0.8186], ["O", 0.8528, 0.2008, 0.9645], ["O", 0.19, 0.1524, 0.7672], ["O", 0.9992, 0.5238, 0.618], ["Ta", 0.0298, 0.3482, 0.6991], ["La", 0.5438, 0.3259, 0.6546], ["Ta", 0.9451, 0.9391, 0.8211], ["Ta", 0.8927, 0.0663, 0.8854], ["O", 0.9886, 0.7174, 0.9068], ["Ta", 0.031, 0.1505, 0.7588], ["O", 0.4778, 0.4873, 0.6182], ["Ta", 0.5285, 0.3589, 0.9396], ["O", 0.0061, 0.775, 0.7439], ["O", 0.1767, 0.3536, 0.618], ["La", 0.4269, 0.6044, 0.9288], ["O", 0.7245, 0.5362, 0.7668], ["La", 0.6892, 0.9064, 0.7136], ["O", 0.5001, 0.9727, 0.617], ["La", 0.5212, 0.4645, 0.8669], ["O", 0.9986, 0.9819, 0.8968], ["O", 0.9989, 0.9965, 0.6156], ["La", 0.6549, 0.1011, 0.9327], ["O", 0.6524, 0.5415, 0.9254], ["La", 0.1741, 0.1361, 0.9309], ["O", 0.9334, 0.2403, 0.8641], ["Ta", 0.6904, 0.3965, 0.7986], ["Ta", 0.0777, 0.5076, 0.7885], ["O", 0.9854, 0.5298, 0.8629], ["O", 0.5825, 0.232, 0.6998], ["O", 0.4056, 0.5935, 0.8782], ["O", 0.6408, 0.1442, 0.8784], ["La", 0.2511, 0.6571, 0.8621], ["Ta", 0.9101, 0.0727, 0.6448], ["O", 0.9375, 0.2281, 0.6675], ["Ta", 0.2029, 0.8452, 0.75], ["O", 0.1559, 0.344, 0.9634], ["O", 0.325, 0.674, 0.9648], ["La", 0.2179, 0.7852, 0.9312], ["Ta", 0.0174, 0.3785, 0.9355], ["O", 0.843, 0.1624, 0.7198], ["O", 0.5729, 0.035, 0.7302], ["O", 0.4157, 0.8801, 0.8972], ["O", 0.0162, 0.2175, 0.9149], ["O", 0.3598, 0.1952, 0.9656], ["O", 0.6639, 0.7045, 0.7336], ["O", 0.4902, 0.2205, 0.7993], ["O", 0.4734, 0.6681, 0.6627], ["O", 0.8567, 0.3397, 0.9133], ["O", 0.4063, 0.1906, 0.8546], ["O", 0.05, 0.8015, 0.6638], ["O", 0.0333, 0.3336, 0.7721], ["O", 0.9854, 0.9911, 0.9642], ["O", 0.3334, 0.0515, 0.6694], ["O", 0.9133, 0.5135, 0.7979], ["O", 0.6583, 0.3323, 0.9658], ["O", 0.4756, 0.9861, 0.9651], ["O", 0.2981, 0.033, 0.7302], ["Ta", 0.7273, 0.2504, 0.7269], ["O", 0.8955, 0.9567, 0.7434], ["O", 0.2668, 0.9288, 0.7865], ["Ta", 0.1727, 0.9905, 0.6455], ["O", 0.8337, 0.6709, 0.6154], ["O", 0.7982, 0.5083, 0.6652], ["O", 0.6338, 0.4943, 0.8222], ["O", 0.1772, 0.6592, 0.7625], ["La", 0.8263, 0.7921, 0.9316], ["Ta", 0.8908, 0.6554, 0.8724], ["O", 0.3096, 0.1418, 0.6179], ["O", 0.3577, 0.6784, 0.6178], ["O", 0.0055, 0.5049, 0.9649], ["Ta", 0.8142, 0.3272, 0.8656], ["O", 0.9123, 0.4214, 0.7141], ["O", 0.9727, 0.7863, 0.8415], ["O", 0.3036, 0.813, 0.7179], ["O", 0.7362, 0.9567, 0.9085], ["O", 0.7433, 0.9313, 0.6625], ["O", 0.1546, 0.059, 0.824], ["Ta", 0.4244, 0.0541, 0.8811], ["O", 0.6531, 0.8146, 0.9631], ["Ta", 0.3338, 0.0696, 0.8182], ["O", 0.8457, 0.1472, 0.6151], ["O", 0.4871, 0.4859, 0.9674], ["O", 0.1759, 0.4835, 0.6739], ["O", 0.9433, 0.0761, 0.796]]}, "structure_after_r2scan": {"lattice_angstrom": [[9.228, 5.328, 0.0], [-9.228, 5.328, 0.0], [0.0, 0.0, 47.089]], "sites_fractional": [["Si", 0.0004, 0.5024, 0.5828], ["Si", 0.1671, 0.8345, 0.5815], ["Si", 0.0001, 0.9981, 0.5803], ["Si", 0.1689, 0.3365, 0.583], ["Si", 0.338, 0.6684, 0.5823], ["Si", 0.3314, 0.163, 0.5828], ["Si", 0.4972, 0.4965, 0.5833], ["Si", 0.6678, 0.8325, 0.5797], ["Si", 0.501, 0.9951, 0.5823], ["Si", 0.6664, 0.3304, 0.5823], ["Si", 0.8325, 0.6661, 0.5805], ["Si", 0.8351, 0.164, 0.5811], ["C", 0.1691, 0.6674, 0.5696], ["C", 0.3353, 0.9994, 0.5691], ["C", 0.1672, 0.1679, 0.5692], ["C", 0.334, 0.5005, 0.5689], ["C", 0.5008, 0.8319, 0.5675], ["C", 0.4983, 0.3307, 0.5696], ["C", 0.6647, 0.6631, 0.5688], ["C", 0.8349, 0.9987, 0.5673], ["C", 0.6672, 0.1637, 0.5692], ["C", 0.8334, 0.4991, 0.5687], ["C", 0.0001, 0.8322, 0.5677], ["C", 0.001, 0.3351, 0.5697], ["Si", 0.1673, 0.6667, 0.5289], ["Si", 0.334, 0.0001, 0.5288], ["Si", 0.1672, 0.1675, 0.5288], ["Si", 0.3335, 0.5001, 0.5288], ["Si", 0.4997, 0.8329, 0.5281], ["Si", 0.4992, 0.3327, 0.5291], ["Si", 0.6657, 0.6653, 0.5285], ["Si", 0.8336, 0.9997, 0.5279], ["Si", 0.6664, 0.1658, 0.5288], ["Si", 0.8333, 0.4996, 0.5286], ["Si", 1.0, 0.8331, 0.5281], ["Si", 0.0003, 0.3341, 0.529], ["C", 0.1667, 0.5, 0.5152], ["C", 0.3333, 0.8333, 0.5152], ["C", 0.1667, 1.0, 0.5152], ["C", 0.3333, 0.3333, 0.5152], ["C", 0.5, 0.6667, 0.5152], ["C", 0.5, 0.1667, 0.5152], ["C", 0.6667, 0.5, 0.5152], ["C", 0.8333, 0.8333, 0.5152], ["C", 0.6667, 1.0, 0.5152], ["C", 0.8333, 0.3333, 0.5152], ["C", 0.0, 0.6667, 0.5152], ["C", 0.0, 0.1667, 0.5152], ["Si", 0.1667, 0.5, 0.475], ["Si", 0.3333, 0.8333, 0.475], ["Si", 0.1667, 1.0, 0.475], ["Si", 0.3333, 0.3333, 0.475], ["Si", 0.5, 0.6667, 0.475], ["Si", 0.5, 0.1667, 0.475], ["Si", 0.6667, 0.5, 0.475], ["Si", 0.8333, 0.8333, 0.475], ["Si", 0.6667, 1.0, 0.475], ["Si", 0.8333, 0.3333, 0.475], ["Si", 0.0, 0.6667, 0.475], ["Si", 0.0, 0.1667, 0.475], ["C", 0.1667, 0.6667, 0.4616], ["C", 0.3333, 0.0, 0.4616], ["C", 0.1667, 0.1667, 0.4616], ["C", 0.3333, 0.5, 0.4616], ["C", 0.5, 0.8333, 0.4616], ["C", 0.5, 0.3333, 0.4616], ["C", 0.6667, 0.6667, 0.4616], ["C", 0.8333, 0.0, 0.4616], ["C", 0.6667, 0.1667, 0.4616], ["C", 0.8333, 0.5, 0.4616], ["C", 0.0, 0.8333, 0.4616], ["C", 0.0, 0.3333, 0.4616], ["Si", 0.1667, 0.6667, 0.4215], ["Si", 0.3333, 0.0, 0.4215], ["Si", 0.1667, 0.1667, 0.4215], ["Si", 0.3333, 0.5, 0.4215], ["Si", 0.5, 0.8333, 0.4215], ["Si", 0.5, 0.3333, 0.4215], ["Si", 0.6667, 0.6667, 0.4215], ["Si", 0.8333, 0.0, 0.4215], ["Si", 0.6667, 0.1667, 0.4215], ["Si", 0.8333, 0.5, 0.4215], ["Si", 0.0, 0.8333, 0.4215], ["Si", 0.0, 0.3333, 0.4215], ["C", 1.0, 0.5, 0.4083], ["C", 0.1667, 0.8333, 0.4083], ["C", 0.0, 0.0, 0.4083], ["C", 0.1667, 0.3333, 0.4083], ["C", 0.3333, 0.6667, 0.4083], ["C", 0.3333, 0.1667, 0.4083], ["C", 0.5, 0.5, 0.4083], ["C", 0.6667, 0.8333, 0.4083], ["C", 0.5, 1.0, 0.4083], ["C", 0.6667, 0.3333, 0.4083], ["C", 0.8333, 0.6667, 0.4083], ["C", 0.8333, 0.1667, 0.4083], ["Si", 1.0, 0.5, 0.3681], ["Si", 0.1667, 0.8333, 0.3681], ["Si", 0.0, 0.0, 0.3681], ["Si", 0.1667, 0.3333, 0.3681], ["Si", 0.3333, 0.6667, 0.3681], ["Si", 0.3333, 0.1667, 0.3681], ["Si", 0.5, 0.5, 0.3681], ["Si", 0.6667, 0.8333, 0.3681], ["Si", 0.5, 1.0, 0.3681], ["Si", 0.6667, 0.3333, 0.3681], ["Si", 0.8333, 0.6667, 0.3681], ["Si", 0.8333, 0.1667, 0.3681], ["C", 0.1667, 0.6667, 0.3547], ["C", 0.3333, 0.0, 0.3547], ["C", 0.1667, 0.1667, 0.3547], ["C", 0.3333, 0.5, 0.3547], ["C", 0.5, 0.8333, 0.3547], ["C", 0.5, 0.3333, 0.3547], ["C", 0.6667, 0.6667, 0.3547], ["C", 0.8333, 0.0, 0.3547], ["C", 0.6667, 0.1667, 0.3547], ["C", 0.8333, 0.5, 0.3547], ["C", 0.0, 0.8333, 0.3547], ["C", 0.0, 0.3333, 0.3547], ["H", 0.1667, 0.6667, 0.332], ["H", 0.3333, 0.0, 0.332], ["H", 0.1667, 0.1667, 0.332], ["H", 0.3333, 0.5, 0.332], ["H", 0.5, 0.8333, 0.332], ["H", 0.5, 0.3333, 0.332], ["H", 0.6667, 0.6667, 0.332], ["H", 0.8333, 0.0, 0.332], ["H", 0.6667, 0.1667, 0.332], ["H", 0.8333, 0.5, 0.332], ["H", 0.0, 0.8333, 0.332], ["H", 0.0, 0.3333, 0.332], ["Si", 0.0039, 0.5025, 0.9996], ["Si", 0.1648, 0.838, 0.0008], ["Si", 0.9929, 0.9971, 0.9983], ["Si", 0.166, 0.3356, 0.9984], ["Si", 0.3325, 0.6698, 0.9992], ["Si", 0.3376, 0.1697, 0.0001], ["Si", 0.4961, 0.4952, 0.0013], ["Si", 0.663, 0.8325, 0.9972], ["Si", 0.4949, 0.9967, 0.9992], ["Si", 0.6641, 0.3311, 0.0006], ["Si", 0.8322, 0.6664, 0.0082], ["Si", 0.8369, 0.1724, 0.9993], ["C", 0.166, 0.67, 0.0131], ["C", 0.3326, 0.0018, 0.0138], ["C", 0.165, 0.1659, 0.0113], ["C", 0.3318, 0.5011, 0.0129], ["C", 0.4998, 0.833, 0.0129], ["C", 0.501, 0.3335, 0.0148], ["C", 0.6643, 0.6665, 0.013], ["C", 0.8298, 0.0004, 0.0119], ["C", 0.666, 0.1656, 0.0126], ["C", 0.834, 0.4991, 0.013], ["C", 0.9971, 0.8348, 0.0143], ["C", 0.0018, 0.3362, 0.0135], ["Si", 0.1672, 0.6671, 0.0531], ["Si", 0.3338, 0.0003, 0.0534], ["Si", 0.166, 0.1666, 0.0524], ["Si", 0.3322, 0.4997, 0.053], ["Si", 0.5004, 0.8337, 0.0528], ["Si", 0.4995, 0.3324, 0.054], ["Si", 0.6656, 0.6671, 0.0541], ["Si", 0.8322, 0.0003, 0.0525], ["Si", 0.6659, 0.1655, 0.0529], ["Si", 0.8336, 0.499, 0.0542], ["Si", 0.0002, 0.8345, 0.0545], ["Si", 0.001, 0.3338, 0.0532], ["C", 0.1667, 0.5, 0.0667], ["C", 0.3333, 0.8333, 0.0667], ["C", 0.1667, 1.0, 0.0667], ["C", 0.3333, 0.3333, 0.0667], ["C", 0.5, 0.6667, 0.0667], ["C", 0.5, 0.1667, 0.0667], ["C", 0.6667, 0.5, 0.0667], ["C", 0.8333, 0.8333, 0.0667], ["C", 0.6667, 1.0, 0.0667], ["C", 0.8333, 0.3333, 0.0667], ["C", 0.0, 0.6667, 0.0667], ["C", 0.0, 0.1667, 0.0667], ["Si", 0.1667, 0.5, 0.1069], ["Si", 0.3333, 0.8333, 0.1069], ["Si", 0.1667, 1.0, 0.1069], ["Si", 0.3333, 0.3333, 0.1069], ["Si", 0.5, 0.6667, 0.1069], ["Si", 0.5, 0.1667, 0.1069], ["Si", 0.6667, 0.5, 0.1069], ["Si", 0.8333, 0.8333, 0.1069], ["Si", 0.6667, 1.0, 0.1069], ["Si", 0.8333, 0.3333, 0.1069], ["Si", 0.0, 0.6667, 0.1069], ["Si", 0.0, 0.1667, 0.1069], ["C", 0.1667, 0.6667, 0.1203], ["C", 0.3333, 0.0, 0.1203], ["C", 0.1667, 0.1667, 0.1203], ["C", 0.3333, 0.5, 0.1203], ["C", 0.5, 0.8333, 0.1203], ["C", 0.5, 0.3333, 0.1203], ["C", 0.6667, 0.6667, 0.1203], ["C", 0.8333, 0.0, 0.1203], ["C", 0.6667, 0.1667, 0.1203], ["C", 0.8333, 0.5, 0.1203], ["C", 0.0, 0.8333, 0.1203], ["C", 0.0, 0.3333, 0.1203], ["Si", 0.1667, 0.6667, 0.1604], ["Si", 0.3333, 0.0, 0.1604], ["Si", 0.1667, 0.1667, 0.1604], ["Si", 0.3333, 0.5, 0.1604], ["Si", 0.5, 0.8333, 0.1604], ["Si", 0.5, 0.3333, 0.1604], ["Si", 0.6667, 0.6667, 0.1604], ["Si", 0.8333, 0.0, 0.1604], ["Si", 0.6667, 0.1667, 0.1604], ["Si", 0.8333, 0.5, 0.1604], ["Si", 0.0, 0.8333, 0.1604], ["Si", 0.0, 0.3333, 0.1604], ["C", 1.0, 0.5, 0.1737], ["C", 0.1667, 0.8333, 0.1737], ["C", 0.0, 0.0, 0.1737], ["C", 0.1667, 0.3333, 0.1737], ["C", 0.3333, 0.6667, 0.1737], ["C", 0.3333, 0.1667, 0.1737], ["C", 0.5, 0.5, 0.1737], ["C", 0.6667, 0.8333, 0.1737], ["C", 0.5, 1.0, 0.1737], ["C", 0.6667, 0.3333, 0.1737], ["C", 0.8333, 0.6667, 0.1737], ["C", 0.8333, 0.1667, 0.1737], ["Si", 1.0, 0.5, 0.2139], ["Si", 0.1667, 0.8333, 0.2139], ["Si", 0.0, 0.0, 0.2139], ["Si", 0.1667, 0.3333, 0.2139], ["Si", 0.3333, 0.6667, 0.2139], ["Si", 0.3333, 0.1667, 0.2139], ["Si", 0.5, 0.5, 0.2139], ["Si", 0.6667, 0.8333, 0.2139], ["Si", 0.5, 1.0, 0.2139], ["Si", 0.6667, 0.3333, 0.2139], ["Si", 0.8333, 0.6667, 0.2139], ["Si", 0.8333, 0.1667, 0.2139], ["C", 0.1667, 0.6667, 0.2273], ["C", 0.3333, 0.0, 0.2273], ["C", 0.1667, 0.1667, 0.2273], ["C", 0.3333, 0.5, 0.2273], ["C", 0.5, 0.8333, 0.2273], ["C", 0.5, 0.3333, 0.2273], ["C", 0.6667, 0.6667, 0.2273], ["C", 0.8333, 0.0, 0.2273], ["C", 0.6667, 0.1667, 0.2273], ["C", 0.8333, 0.5, 0.2273], ["C", 0.0, 0.8333, 0.2273], ["C", 0.0, 0.3333, 0.2273], ["H", 0.1667, 0.6667, 0.25], ["H", 0.3333, 0.0, 0.25], ["H", 0.1667, 0.1667, 0.25], ["H", 0.3333, 0.5, 0.25], ["H", 0.5, 0.8333, 0.25], ["H", 0.5, 0.3333, 0.25], ["H", 0.6667, 0.6667, 0.25], ["H", 0.8333, 0.0, 0.25], ["H", 0.6667, 0.1667, 0.25], ["H", 0.8333, 0.5, 0.25], ["H", 0.0, 0.8333, 0.25], ["H", 0.0, 0.3333, 0.25], ["Ta", 0.8346, 0.7274, 0.7552], ["O", 0.6714, 0.839, 0.6144], ["O", 0.3664, 0.9323, 0.8439], ["O", 0.1551, 0.8396, 0.6163], ["O", 0.8552, 0.9635, 0.8472], ["Ta", 0.9453, 0.6327, 0.6418], ["O", 0.2674, 0.9954, 0.903], ["O", 0.1493, 0.8534, 0.9672], ["O", 0.3676, 0.3408, 0.9176], ["Ta", 0.3256, 0.4818, 0.6465], ["O", 0.5248, 0.2035, 0.9143], ["O", 0.1359, 0.2765, 0.7209], ["O", 0.8399, 0.7909, 0.7928], ["O", 0.727, 0.2773, 0.764], ["Ta", 0.4327, 0.009, 0.7032], ["O", 0.7549, 0.6919, 0.8782], ["O", 0.3599, 0.3613, 0.6672], ["O", 0.1657, 0.5244, 0.9158], ["O", 0.743, 0.4458, 0.8753], ["O", 0.5147, 0.9316, 0.6743], ["O", 0.7621, 0.2982, 0.8286], ["O", 0.0767, 0.072, 0.6639], ["O", 0.6658, 0.3255, 0.6163], ["Ta", 0.5347, 0.8385, 0.6413], ["O", 0.2208, 0.5419, 0.8181], ["O", 0.8538, 0.1956, 0.9647], ["O", 0.2063, 0.1428, 0.7654], ["O", 0.0018, 0.5229, 0.6179], ["Ta", 0.0419, 0.3434, 0.6987], ["La", 0.5522, 0.3269, 0.655], ["Ta", 0.9616, 0.9357, 0.8194], ["Ta", 0.9011, 0.0621, 0.8835], ["O", 0.9897, 0.7139, 0.9068], ["Ta", 0.0493, 0.1443, 0.7567], ["O", 0.4816, 0.4873, 0.6181], ["Ta", 0.5286, 0.3469, 0.9389], ["O", 0.0253, 0.7653, 0.7438], ["O", 0.1791, 0.3515, 0.618], ["La", 0.4115, 0.5784, 0.9295], ["O", 0.7449, 0.5328, 0.7668], ["La", 0.6969, 0.8963, 0.7132], ["O", 0.5005, 0.9698, 0.6169], ["La", 0.5338, 0.4593, 0.8661], ["O", 0.0047, 0.9763, 0.8951], ["O", 0.0016, 0.9944, 0.6156], ["La", 0.6591, 0.0837, 0.932], ["O", 0.64, 0.5302, 0.9227], ["La", 0.1698, 0.1171, 0.9317], ["O", 0.9514, 0.2427, 0.8643], ["Ta", 0.7113, 0.3951, 0.7984], ["Ta", 0.0981, 0.5004, 0.7876], ["O", 0.9993, 0.5279, 0.8634], ["O", 0.5948, 0.2262, 0.6997], ["O", 0.4119, 0.5807, 0.8789], ["O", 0.6521, 0.1355, 0.878], ["La", 0.2658, 0.6518, 0.8607], ["Ta", 0.9135, 0.0709, 0.6443], ["O", 0.9414, 0.2247, 0.6676], ["Ta", 0.224, 0.8389, 0.7495], ["O", 0.1605, 0.3413, 0.9634], ["O", 0.3265, 0.6728, 0.9649], ["La", 0.2191, 0.7764, 0.9309], ["Ta", 0.0151, 0.3671, 0.9359], ["O", 0.8572, 0.1549, 0.7205], ["O", 0.5859, 0.0306, 0.7298], ["O", 0.4216, 0.8721, 0.898], ["O", 0.0136, 0.204, 0.916], ["O", 0.3631, 0.1907, 0.9656], ["O", 0.6864, 0.6961, 0.7309], ["O", 0.5079, 0.2228, 0.7994], ["O", 0.4785, 0.6658, 0.6622], ["O", 0.8577, 0.3311, 0.9132], ["O", 0.4203, 0.1848, 0.8544], ["O", 0.0551, 0.8036, 0.6641], ["O", 0.056, 0.3292, 0.7704], ["O", 0.9778, 0.9753, 0.9641], ["O", 0.3397, 0.0497, 0.6693], ["O", 0.9339, 0.5054, 0.7976], ["O", 0.6632, 0.3355, 0.966], ["O", 0.4821, 0.9873, 0.9651], ["O", 0.3061, 0.0242, 0.729], ["Ta", 0.7409, 0.243, 0.7272], ["O", 0.9109, 0.9484, 0.7423], ["O", 0.2952, 0.9265, 0.7856], ["Ta", 0.1781, 0.9914, 0.6455], ["O", 0.8366, 0.6708, 0.6158], ["O", 0.8051, 0.5111, 0.6651], ["O", 0.6623, 0.4966, 0.8228], ["O", 0.1996, 0.6532, 0.7622], ["La", 0.815, 0.7827, 0.9272], ["Ta", 0.9047, 0.6512, 0.8711], ["O", 0.3137, 0.1422, 0.6179], ["O", 0.36, 0.6768, 0.6177], ["O", 0.0053, 0.4997, 0.9649], ["Ta", 0.8236, 0.3205, 0.8661], ["O", 0.9238, 0.4145, 0.7142], ["O", 0.9906, 0.7859, 0.8411], ["O", 0.3273, 0.8117, 0.718], ["O", 0.7412, 0.9454, 0.9058], ["O", 0.7483, 0.9288, 0.6625], ["O", 0.1717, 0.0529, 0.8219], ["Ta", 0.4323, 0.0472, 0.8809], ["O", 0.6568, 0.813, 0.9629], ["Ta", 0.352, 0.0659, 0.8172], ["O", 0.8462, 0.1466, 0.6154], ["O", 0.4942, 0.482, 0.9672], ["O", 0.1827, 0.481, 0.6733], ["O", 0.9633, 0.0742, 0.7944]]}, "definitions": "The barrier for holes is the channel's valence edge less the insulator's, and that for electrons is the insulator's conduction edge less the channel's. By our own rule, the glass's valence edge passes over one filled level for every 20 anions, which in oxides usually puts it 0.2 to 0.7 eV under the highest, and with nitrogen can put it further. Its conduction edge passes over up to as many empty levels that are spread over fewer than ten atoms.", "notes_on_the_results": {"known_limit": "Against 12 measured cases on GaN and SiC, ten of this method's conduction edges were within about 0.8 eV, as often high as low. MgO's was about 3 eV too low, and that of an oxide of Al and Ti 1.5 eV too high. So a change in the barrier for electrons between insulators was no better than predicting none. "}, "run_times": ["r²SCAN and HSE06 on the channel's crystal (8 atoms): 8 s on 16 vCPUs (Intel Xeon).", "melt, quench and vibrations of the glass with PET-MAD, 6 runs (96 atoms): 793 to 2,011 s each on 4 vCPUs (AMD EPYC, Intel Xeon).", "r²SCAN relaxation of the glass in the DFT code, 6 runs (96 atoms): 142 to 574 s each on 16 vCPUs (AMD EPYC, Intel Xeon).", "levels of the glass in the DFT code, once with HSE06 and twice with dielectric-dependent PBE0, 6 runs (96 atoms): 222 to 411 s each on 16 vCPUs (AMD EPYC, Intel Xeon).", "melt and quench of the insulator on the channel with PET-MAD, 10 runs (276 atoms): 872 to 1,686 s each on 16 vCPUs (AMD EPYC, Intel Xeon).", "r²SCAN relaxation of the stack in the DFT code, 10 runs (372 atoms): 216 to 773 s each on 16 vCPUs (AMD EPYC, Intel Xeon)."]}